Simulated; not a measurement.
{"material": "amorphous Hf₅₀Al₂₆Zr₁₅La₉ oxynitride with 31% N", "family": "amorphous high-κ oxides", "design": {"base": "Hf", "second": "La", "second_percent": 9, "third": "Zr", "third_percent": 15, "fourth": "Al", "fourth_percent": 26, "nitrogen": 31}, "nominal_atomic_percent": {"Al": 10.08, "Hf": 19.38, "La": 3.49, "N": 18.98, "O": 42.26, "Zr": 5.81}, "method": "One cell of this glass, which learned potentials quenched from the melt and DFT then relaxed. One cell's values scatter about the glass's. Springs kept the hot anions from pairing. So fast a quench leaves more disorder than a real glass has, and the composition may really crystallise or unmix. VASP then calculated the cells in r²SCAN+rVV10 at one k-point, without spin. A learned potential proposes how the ions follow a strain or a field, and directions in which it slides are pinned. That can leave one cell's modulus a fifth too high. The moduli are Voigt's averages, an upper bound. Neighbours are counted within 1.32 times the cation's usual distance to its three nearest anions, and their means are over the cations. The mean bond length averages each kind of bond's median. The formation energy is from the elements' crystals and molecules, with no correction. The electrons' responses are plain r²SCAN's. The spectrum is of independent electrons on a finer mesh, with the empty bands raised by HSE06's shift. Tauc's line is fitted where α is 30,000 to 200,000 per cm, and no gap is given where it ends well below the cells' lowest transitions. The index is at 633 nm, from ε∞ in a finite field, with that spectrum's dispersion.", "check_against_measurements": {"summary": "Against measurements on dense films and bulk glasses of oxides and oxynitrides, this method's mean error, and its root-mean-square error in a change, were: density 1% low and 5% (45 cases); Young's modulus 18% low and 21% (29 cases); index 1% high and 3% (34 cases); dielectric constant κ 3% low and 37% (76 cases); Tauc gap 13% low and 23% (31 cases, and 1 with no value). Over amorphous materials of all sorts, they were 1% high and 2% for 50 bond lengths, and 1% high and 13% for 53 coordination numbers. No formation energy or thermal conductivity was compared.", "properties": {"density": {"bar": "met", "least_change_taken_as_resolved": "12%"}, "Young's modulus": {"bar": "missed, with an error in a change of 21% (23% among films), against a bar of 11% and 64% for predicting no change", "least_change_taken_as_resolved": "26%"}, "refractive index": {"bar": "missed, with an error in a change of 4.1% among films, against a bar of 3.5% and 19% for predicting no change", "least_change_taken_as_resolved": "7%"}, "dielectric constant κ": {"bar": "missed, with an error in a change of 37% (45% among films), against a bar of 15% and 90% for predicting no change", "least_change_taken_as_resolved": "57%"}, "Tauc gap": {"bar": "missed, with an error in a change of 23%, against a bar of 9% and 39% for predicting no change", "least_change_taken_as_resolved": "26%"}, "mean bond length": {"bar": "missed, with an error in a change of 2.7% among films, against a bar of 2% and 22% for predicting no change", "least_change_taken_as_resolved": "4%"}, "mean coordination number": {"bar": "missed, with an error in a change of 13% (15% among films), against a bar of 10% and 69% for predicting no change", "least_change_taken_as_resolved": "17%"}}}, "atoms_in_the_cell": {"Al": 10, "Hf": 19, "La": 3, "N": 19, "O": 41, "Zr": 6}, "density_g_per_cm3": 7.503, "youngs_modulus_gpa": 152.256, "mean_coordination": 5.632, "mean_bond_length_angstrom": 2.116, "formation_energy_ev_per_atom": -2.922, "static_dielectric_constant": 19.467, "refractive_index": 2.259, "tauc_gap_ev": 3.496, "bulk_modulus_gpa": 147.774, "shear_modulus_gpa": 57.313, "electronic_dielectric_constant": 4.864, "hse06_gap_between_levels_at_gamma_ev": 3.603, "failures": [], "structure_from_the_learned_potential": {"cubic_cell_side_angstrom": 10.714, "positions_angstrom": {"Al": [[7.509, 4.109, 9.13], [7.825, 1.058, 10.346], [9.537, 4.869, 7.266], [8.419, 7.339, 2.092], [4.533, 3.88, 6.435], [6.371, 0.884, 2.293], [10.018, 9.861, 7.342], [0.158, 5.886, 1.152], [9.646, 2.212, 8.059], [7.948, 9.277, 4.567]], "Hf": [[9.792, 7.155, 5.464], [5.702, 8.966, 0.322], [3.005, 7.817, 1.459], [9.746, 7.028, 9.262], [5.699, 6.456, 2.381], [1.8, 7.501, 6.776], [10.503, 10.207, 10.512], [4.91, 7.927, 5.074], [10.641, 3.039, 0.233], [4.462, 3.652, 0.349], [5.505, 1.035, 8.462], [1.811, 10.554, 5.374], [4.87, 0.457, 5.438], [4.392, 2.909, 3.411], [6.879, 5.652, 6.203], [9.688, 0.951, 2.863], [2.471, 9.207, 9.083], [9.983, 4.113, 3.846], [4.87, 6.236, 9.32]], "La": [[7.535, 3.718, 1.5], [7.635, 2.016, 5.588], [2.951, 0.68, 1.299]], "N": [[3.97, 7.348, 3.234], [3.513, 4.164, 4.764], [4.661, 2.06, 6.922], [8.934, 5.271, 5.493], [1.113, 9.406, 7.161], [10.352, 4.289, 1.855], [6.069, 4.679, 10.19], [2.891, 7.191, 8.522], [9.056, 7.983, 3.7], [8.287, 5.89, 8.332], [6.422, 10.636, 6.978], [3.03, 1.352, 4.43], [9.283, 9.116, 8.93], [4.732, 7.052, 0.615], [0.185, 6.388, 7.479], [0.961, 7.543, 4.793], [1.411, 6.722, 2.154], [8.054, 1.122, 1.433], [5.831, 1.47, 3.996]], "O": [[3.707, 10.653, 8.316], [5.257, 5.192, 7.49], [6.171, 3.925, 5.509], [1.559, 1.36, 6.705], [8.827, 8.883, 6.236], [8.421, 0.168, 4.181], [6.952, 8.154, 1.662], [3.62, 9.34, 0.03], [6.33, 7.636, 6.631], [3.072, 2.951, 1.842], [0.349, 10.352, 4.055], [9.533, 7.037, 0.751], [3.375, 6.704, 5.781], [7.699, 5.782, 2.416], [4.075, 2.001, 9.892], [9.969, 9.764, 1.677], [0.04, 3.605, 7.689], [0.186, 2.346, 4.211], [8.304, 3.365, 7.58], [2.715, 3.774, 7.32], [0.332, 1.34, 1.237], [5.132, 4.566, 2.262], [6.179, 9.382, 4.496], [1.522, 0.336, 9.712], [9.531, 0.823, 7.015], [6.766, 10.379, 9.792], [6.157, 6.431, 4.463], [3.32, 4.944, 9.956], [3.567, 9.509, 5.514], [5.555, 2.265, 1.473], [2.139, 9.456, 2.281], [0.919, 8.562, 10.296], [8.898, 3.739, 10.232], [5.933, 8.016, 9.18], [1.51, 3.073, 9.726], [9.563, 1.312, 9.665], [0.381, 5.537, 10.136], [5.26, 10.376, 1.693], [0.938, 4.759, 4.792], [6.918, 2.223, 9.372], [8.525, 2.775, 3.536]], "Zr": [[2.458, 6.009, 4.071], [1.726, 5.001, 8.689], [1.891, 2.963, 5.368], [0.392, 8.57, 2.97], [7.192, 9.011, 7.922], [2.59, 1.794, 8.422]]}}, "structure_relaxed_by_dft": {"cubic_cell_side_angstrom": 10.708, "positions_angstrom": {"Al": [[7.494, 4.123, 9.123], [7.821, 1.062, 10.322], [9.532, 4.88, 7.273], [8.414, 7.349, 2.093], [4.519, 3.875, 6.445], [6.388, 0.878, 2.289], [10.014, 9.871, 7.346], [0.155, 5.868, 1.153], [9.628, 2.227, 8.059], [7.937, 9.263, 4.581]], "Hf": [[9.786, 7.157, 5.49], [5.696, 8.972, 0.308], [2.987, 7.815, 1.442], [9.742, 7.024, 9.275], [5.703, 6.454, 2.356], [1.809, 7.51, 6.767], [10.488, 10.205, 10.523], [4.897, 7.91, 5.062], [10.635, 3.019, 0.216], [4.443, 3.653, 0.351], [5.497, 1.042, 8.453], [1.815, 10.552, 5.357], [4.879, 0.425, 5.423], [4.419, 2.903, 3.424], [6.864, 5.63, 6.154], [9.696, 0.946, 2.876], [2.465, 9.219, 9.085], [9.975, 4.112, 3.84], [4.87, 6.235, 9.312]], "La": [[7.527, 3.723, 1.491], [7.659, 2.013, 5.578], [2.961, 0.682, 1.326]], "N": [[3.968, 7.349, 3.214], [3.506, 4.168, 4.76], [4.632, 2.053, 6.923], [8.931, 5.262, 5.492], [1.112, 9.409, 7.158], [10.356, 4.256, 1.849], [6.06, 4.675, 10.206], [2.874, 7.182, 8.539], [9.039, 7.97, 3.718], [8.287, 5.895, 8.352], [6.423, 10.632, 6.956], [3.046, 1.349, 4.412], [9.281, 9.112, 8.938], [4.726, 7.059, 0.598], [0.182, 6.388, 7.465], [0.954, 7.542, 4.791], [1.409, 6.705, 2.163], [8.06, 1.121, 1.415], [5.852, 1.45, 3.999]], "O": [[3.71, 10.645, 8.324], [5.261, 5.182, 7.482], [6.141, 3.898, 5.487], [1.583, 1.362, 6.692], [8.824, 8.89, 6.241], [8.421, 0.155, 4.174], [6.947, 8.149, 1.639], [3.617, 9.349, 0.036], [6.337, 7.613, 6.606], [3.074, 2.957, 1.852], [0.343, 10.348, 4.054], [9.536, 7.033, 0.762], [3.377, 6.693, 5.769], [7.703, 5.782, 2.415], [4.085, 1.995, 9.892], [9.938, 9.741, 1.688], [0.036, 3.613, 7.705], [0.179, 2.339, 4.214], [8.293, 3.384, 7.575], [2.721, 3.783, 7.317], [0.331, 1.313, 1.231], [5.123, 4.569, 2.247], [6.164, 9.377, 4.499], [1.501, 0.342, 9.676], [9.524, 0.835, 7.016], [6.764, 10.377, 9.773], [6.128, 6.403, 4.438], [3.326, 4.95, 9.954], [3.555, 9.485, 5.507], [5.546, 2.263, 1.502], [2.138, 9.446, 2.314], [0.934, 8.57, 10.336], [8.884, 3.733, 10.227], [5.91, 8.025, 9.156], [1.525, 3.077, 9.73], [9.559, 1.322, 9.656], [0.386, 5.532, 10.136], [5.261, 10.374, 1.686], [0.933, 4.756, 4.78], [6.914, 2.23, 9.355], [8.53, 2.76, 3.524]], "Zr": [[2.47, 5.996, 4.055], [1.727, 5.018, 8.682], [1.892, 2.969, 5.358], [0.382, 8.554, 2.972], [7.189, 9.002, 7.91], [2.589, 1.798, 8.422]]}}, "run_times": ["melt and quench on the learned potential PET-MAD-S 1.6, 6 runs (98 to 103 atoms): 4,088 to 6,472 s each on 4 vCPUs (Intel Xeon).", "r²SCAN+rVV10 relaxation in VASP, 6 runs (98 to 103 atoms): 281 to 5,448 s each on 16 vCPUs (AMD EPYC, Intel Xeon).", "r²SCAN response to a field in VASP, 4 runs (98 to 103 atoms): 1,492 to 3,455 s each on 16 vCPUs (AMD EPYC, Intel Xeon).", "r²SCAN+rVV10 force constants in VASP, 4 runs (98 to 103 atoms): 685 to 1,208 s each on 16 vCPUs (AMD EPYC).", "r²SCAN+rVV10 elastic constants in VASP, 6 runs (98 to 103 atoms): 875 to 1,467 s each on 16 vCPUs (AMD EPYC, Intel Xeon).", "HSE06 levels in VASP, 4 runs (98 to 103 atoms): 162 to 385 s each on 16 vCPUs (AMD EPYC, Intel Xeon).", "r²SCAN optical spectrum in VASP, 4 runs (98 to 103 atoms): 571 to 781 s each on 16 vCPUs (AMD EPYC, Intel Xeon)."]}